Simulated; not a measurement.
{"series": "Permittivity and gap: perovskite SrMO₃ with 2 Bi for Sr and 1 Sr vacancy in 8 formula units, in the lowest arrangement found, stress-free", "what_changes": "M", "about": "These values are gathered from the members' own records, and the series may have further members that aren't given here. A pair of members is compared in the methods that have both. The methods disagree on it if two put it in opposite orders, each by more than any stated margin, and it's otherwise too close to tell if one is within that margin. Signs are counted likewise. A percentage is null where the mean size is within the margin. Agreement between methods doesn't show that they're right.", "quantities": [{"quantity": "1000 over the mean static permittivity", "methods_and_checks": ["DFT in VASP at 0 K, in small ordered cells, from structures that the learned potential PET-MAD proposed. Each functional has its own relaxations. A ferroelectric cell's permittivity is that of one frozen domain. So a dopant or strain that makes it more polar can lower it here, and yet raise it at room temperature, by bringing the Curie point nearer. No such permittivity has a check against measurements. Of the checks against measurements that bear on such cells, r²SCAN+rVV10 passed 2 and missed 1, as the members' records say. It missed the check of changes with doping and alloying. A doped cell is one arrangement in one shape of cell, either of which can decide the sign of a change."], "members": [{"member": "Hf", "note": "By formal charges, its ions' shifts give a polarisation in µC/cm² of 8.4 in r²SCAN+rVV10, 9 in PBEsol and 9.3 in the LDA. Its own record lists a doubt.", "r²SCAN+rVV10": 29.6, "PBEsol": 27.1, "LDA": 28.7}, {"member": "Zr", "note": "By formal charges, its ions' shifts give a polarisation in µC/cm² of 10 in r²SCAN+rVV10, 10.4 in PBEsol and 10.6 in the LDA. Its own record lists a doubt.", "r²SCAN+rVV10": 26.0, "PBEsol": 23.6, "LDA": 25.8}], "agreement": {"margin": 0.4, "all methods": {"on_each_member's_sign": {"agree": 2, "disagree": 0}, "on_each_pair's_order": {"agree": 1, "disagree": 0}}, "PBEsol against r²SCAN+rVV10": {"on_each_member's_sign": {"agree": 2, "disagree": 0}, "on_each_pair's_order": {"agree": 1, "disagree": 0}, "mean_difference": -2.45, "mean_absolute_difference_as_percent_of_the_mean_size": 8.8, "mean_absolute_difference_in_changes_between_members_as_percent_of_their_mean_size": 2.8}, "LDA against r²SCAN+rVV10": {"on_each_member's_sign": {"agree": 2, "disagree": 0}, "on_each_pair's_order": {"agree": 1, "disagree": 0}, "mean_difference": -0.55, "mean_absolute_difference_as_percent_of_the_mean_size": 2.0, "mean_absolute_difference_in_changes_between_members_as_percent_of_their_mean_size": 19.4}}}, {"quantity": "the permittivity between fields of ±1 MV/cm along the most polarisable axis", "methods_and_checks": ["DFT in VASP at 0 K, in small ordered cells, from structures that the learned potential PET-MAD proposed. Each functional has its own relaxations. For such cells it has no check against measurements. A doped cell is one arrangement in one shape of cell, either of which can decide the sign of a change."], "members": [{"member": "Hf", "note": "Its own record lists a doubt.", "r²SCAN+rVV10": 40.5, "PBEsol": 43.9, "LDA": 40.8}, {"member": "Zr", "note": "Its own record lists a doubt.", "r²SCAN+rVV10": 46.7, "PBEsol": 51.1, "LDA": 46.1}], "agreement": {"margin": 1.4, "all methods": {"on_each_member's_sign": {"agree": 2, "disagree": 0}, "on_each_pair's_order": {"agree": 1, "disagree": 0}}, "PBEsol against r²SCAN+rVV10": {"on_each_member's_sign": {"agree": 2, "disagree": 0}, "on_each_pair's_order": {"agree": 1, "disagree": 0}, "mean_difference": 3.9, "mean_absolute_difference_as_percent_of_the_mean_size": 8.9, "mean_absolute_difference_in_changes_between_members_as_percent_of_their_mean_size": 16.1}, "LDA against r²SCAN+rVV10": {"on_each_member's_sign": {"agree": 2, "disagree": 0}, "on_each_pair's_order": {"agree": 1, "disagree": 0}, "mean_difference": -0.15, "mean_absolute_difference_as_percent_of_the_mean_size": 1.0, "mean_absolute_difference_in_changes_between_members_as_percent_of_their_mean_size": 14.5}}}, {"quantity": "the gap, in eV", "methods_and_checks": ["DFT in VASP at 0 K, in small ordered cells, from structures that the learned potential PET-MAD proposed. Each functional has its own relaxations, but for the hybrids and any G₀W₀, which are on the r²SCAN+rVV10 structures. Of the checks against measurements that bear on such cells, HSE06 passed 1 and missed none, as the members' records say. A doped cell is one arrangement in one shape of cell, either of which can decide the sign of a change."], "members": [{"member": "Hf", "note": "Its own record lists a doubt.", "r²SCAN+rVV10": 4.08, "PBEsol": 3.58, "LDA": 3.61, "HSE06": 4.92, "dielectric-dependent hybrid": 5.34}, {"member": "Zr", "note": "Its own record lists a doubt.", "r²SCAN+rVV10": 3.97, "PBEsol": 3.45, "LDA": 3.39, "HSE06": 4.81, "dielectric-dependent hybrid": 5.16}], "agreement": {"margin": 0.02, "all methods": {"on_each_member's_sign": {"agree": 2, "disagree": 0}, "on_each_pair's_order": {"agree": 1, "disagree": 0}}, "PBEsol against r²SCAN+rVV10": {"on_each_member's_sign": {"agree": 2, "disagree": 0}, "on_each_pair's_order": {"agree": 1, "disagree": 0}, "mean_difference": -0.51, "mean_absolute_difference_as_percent_of_the_mean_size": 12.7, "mean_absolute_difference_in_changes_between_members_as_percent_of_their_mean_size": 18.2}, "LDA against r²SCAN+rVV10": {"on_each_member's_sign": {"agree": 2, "disagree": 0}, "on_each_pair's_order": {"agree": 1, "disagree": 0}, "mean_difference": -0.525, "mean_absolute_difference_as_percent_of_the_mean_size": 13.0, "mean_absolute_difference_in_changes_between_members_as_percent_of_their_mean_size": 100.0}, "HSE06 against r²SCAN+rVV10": {"on_each_member's_sign": {"agree": 2, "disagree": 0}, "on_each_pair's_order": {"agree": 1, "disagree": 0}, "mean_difference": 0.84, "mean_absolute_difference_as_percent_of_the_mean_size": 20.9, "mean_absolute_difference_in_changes_between_members_as_percent_of_their_mean_size": 0.0}, "dielectric-dependent hybrid against r²SCAN+rVV10": {"on_each_member's_sign": {"agree": 2, "disagree": 0}, "on_each_pair's_order": {"agree": 1, "disagree": 0}, "mean_difference": 1.22, "mean_absolute_difference_as_percent_of_the_mean_size": 30.4, "mean_absolute_difference_in_changes_between_members_as_percent_of_their_mean_size": 63.6}}}]}